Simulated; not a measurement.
{"formula": "La4AgZn2Al", "space_group": "R-3m", "property": "relaxed structure and formation energy", "method": {"name": "r²SCAN", "program": "dft", "known_error": "On alloys and other crystals with few anions or none in our tests, it missed measured formation enthalpies by 0.05 eV per atom and volumes by 1.5% on average. Its competing phases and elements may have used any of our builds. Put on one zero, their energies agreed within 0.13 meV per atom in nine of ten, but about one magnetic run in fifty ended in another state."}, "notes": ["A learned potential took the relaxation's first steps, and DFT finished it. No distortion of lower symmetry was looked for, except any that an order of spins or orbitals brings, so the crystal may be unstable against one.", "The hull is built from a list of measured and predicted phases of these elements, in the same method. Most of those were relaxed by a learned potential and then loosely by DFT, which in a few left the potential's cell as it was.", "In our tests the cohesive energies of 22 transition metals missed by 0.4 eV per atom on average, and a compound carries its elements' errors in proportion.", "The states at the Fermi level are averaged over about 0.1 eV.", "A label such as La1 counts that element's sites, in the structure's order.", "The formation energy is relative to double hcp La, fcc Ag, hcp Zn and fcc Al.", "Our list of phases has no other structure of this formula, so none was compared."], "structure": {"cell": {"a": 5.352, "c": 26.285}, "sites": [["La", "6c", 0, 0, 0.1247], ["La", "6c", 0, 0, 0.3751], ["Ag", "3a", 0, 0, 0], ["Zn", "6c", 0, 0, 0.2472], ["Al", "3b", 0, 0, 0.5]], "relaxed_in": "r²SCAN", "before_relaxation": {"source": "a calculated one from the Alexandria database", "space_group": "R-3m", "cell": {"a": 5.355, "c": 26.334}, "sites": [["La", "6c", 0, 0, 0.1253], ["La", "6c", 0, 0, 0.3758], ["Ag", "3a", 0, 0, 0], ["Zn", "6c", 0, 0, 0.2479], ["Al", "3b", 0, 0, 0.5]]}}, "values": {"formation_energy_eV_per_atom": -0.318, "energy_above_hull_meV_per_atom": 32, "cohesive_energy_eV_per_atom": 3.46, "band_gap_eV": 0.0, "states_at_fermi_level_per_eV_per_atom": 0.99, "unenhanced_sommerfeld_coefficient_mJ_per_K2_per_mol_of_atoms": 2.33, "density_g_per_cm3": 6.27, "volume_Å3_per_atom": 27.17, "magnetic_order": "none", "dimensions_of_bonding": 3, "is_polar": false, "nearest_neighbours_Å": {"La–Zn": 3.22, "La–Ag": 3.28, "La–Al": 3.28}, "neighbours": {"La1": "4 Zn (1 at 3.22 and 3 at 3.25 Å), 1 Ag at 3.28 Å, 3 Al at 3.28 Å and 6 La (3 at 3.78 and 3 at 3.80 Å)", "La2": "3 Ag at 3.28 Å, 1 Al at 3.28 Å, 4 Zn (3 at 3.30 and 1 at 3.36 Å) and 6 La (3 at 3.78 and 3 at 3.79 Å)", "Ag": "8 La at 3.28 Å [cube]", "Zn": "8 La at 3.22 to 3.36 Å", "Al": "8 La at 3.28 Å"}, "shortest_distances_of_other_pairs_Å": {"Zn–Al": 3.75, "Ag–Zn": 3.83}, "lowest_mixture_of_other_formulas": [{"formula": "La3AgZn2", "space_group": "P4/mmm", "share_of_atoms": 0.75, "formation_energy_eV_per_atom": -0.312, "structure_is_from": "Alexandria"}, {"formula": "LaAl", "space_group": "Cmcm", "share_of_atoms": 0.25, "formation_energy_eV_per_atom": -0.466, "structure_is_from": "the Materials Project"}], "energy_above_that_mixture_meV_per_atom": 32}, "notes_on_the_results": {"notes": ["No lower state came from starting with parallel or opposed spins."]}, "run_times": {"relaxation_and_ground_state": ["The learned potential PET-MAD, first guess at the structure, which DFT may not use (8 atoms): 13 s on 4 vCPUs (AMD EPYC).", "r²SCAN single point, 9 runs (8 atoms): from 10 s (196 k-points, light settings) to 27 s (196 k-points, spin-polarised, light settings) on 4 vCPUs (AMD EPYC), summing to 2.4 min.", "r²SCAN single point, 2 runs (16 atoms, 98 k-points, spin-polarised, light settings): 12 to 13 s each on 16 vCPUs (AMD EPYC).", "r²SCAN relaxation (8 atoms, 196 k-points, 5 steps): 11 s on 16 vCPUs (AMD EPYC).", "r²SCAN single point with band energies (8 atoms, 242 k-points, bands at 98 k-points): 29 s on 4 vCPUs (AMD EPYC).", "Together these used 22 vCPU-minutes."]}}